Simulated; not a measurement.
{"formula": "MnFe2", "space_group": "C2/m", "property": "Bader charges", "method": {"name": "r²SCAN, with Bader's analysis of the density", "program": "our DFT code", "known_error": "In our tests on over 100 crystals, our DFT code's and VASP's mean charges of an element differed by 0.01 e in the median, and by about 0.3 e at most, in perchlorates, where our DFT code's match a calculation with all the electrons."}, "notes": ["Sites are numbered by element in the order of the structure's list, and are given only where an element's atoms differ by 0.05 e or more.", "A Bader charge is not an oxidation state: in a salt it's usually smaller, and in an alloy it also counts how the atoms share the space.", "Our own script averages the atoms' charges, and gives any maximum of the density on a bond between two like atoms of a non-metal or metalloid to those atoms.", "Electrons between the atoms, as in an electride, count as an atom's unless the density has a maximum there.", "The remaining notes are on the crystal's structure and ground state.", "r²SCAN puts the magnetic metals Cr, Fe and Co too low in energy beside many of their compounds, so one that has been made can seem unstable, most of all where that element is among its competing phases.", "r²SCAN can give a metal moments that are too large, or that the real one lacks, and can choose the wrong order.", "r²SCAN's large moments on Mn made several metals' volumes over 5% too large in our tests."], "caution": "The crystal's structure or ground state is in some doubt; see the notes after the results.", "values": {"mean_charges_e": {"Mn": 0.22, "Fe": -0.11}, "charges_of_unlike_sites_e": {"Fe1": -0.15, "Fe2": -0.17, "Fe3": -0.06}, "mean_basin_volumes_Å3": {"Mn": 11.9, "Fe": 12.5}}, "structure": {"cell": {"a": 9.066, "b": 2.895, "c": 5.962, "beta": 109.28}, "sites": [["Mn", "4i", 0.3284, 0, 0.168], ["Fe", "2a", 0, 0, 0], ["Fe", "2c", 0, 0, 0.5], ["Fe", "4i", 0.3443, 0, 0.6688]], "relaxed_in": "r²SCAN", "starting_structure": "a calculated one from the Alexandria database"}, "ground_state": {"method": "r²SCAN", "program": "our DFT code", "energy_above_hull_meV_per_atom": 98, "magnetic_order": "antiferromagnetic"}, "notes_on_the_results": {"notes": ["The remaining notes are on the crystal's structure and ground state.", "The crystal's relaxation moved far from the starting structure.", "The crystal's relaxation began in space group Cm with 6 atoms in the primitive cell, and ended within 0.03 Å of the higher symmetry of space group C2/m."]}, "run_times": {"this_property": ["Our DFT code, r²SCAN single point with Bader charges (12 atoms, 576 k-points, spin-polarised): 61 s on 16 vCPUs (AMD EPYC)."]}}